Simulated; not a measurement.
{"formula": "LaY2Ni9", "space_group": "R-3m", "property": "plasma frequency and Fermi velocity", "method": {"name": "r²SCAN", "program": "The DFT code and BoltzTraP2 26.3.1", "known_error": "In our tests on 28 metals, its plasma frequencies missed the measured ones by 13% in the median and were mostly too high, most of all in the magnets Fe and FeSn, at 1.7 and 2.6 times the measured."}, "notes": ["BoltzTraP2 interpolated the bands from 396 irreducible k-points. The sums over the Fermi surface are at 300 K, without spin–orbit coupling. The plasma frequency is Drude's, unscreened. All electrons are taken to have one mean free path λ, which isn't calculated. Correlations that make electrons heavier are left out.", "These are the figures of the magnetic order that is given, and can change much with that order."], "caution": "The crystal's structure or ground state is in some doubt; see the notes after the results.", "structure": {"cell": {"a": 4.987, "c": 24.167}, "sites": [["La", "3a", 0, 0, 0], ["Y", "6c", 0, 0, 0.1398], ["Ni", "3b", 0, 0, 0.5], ["Ni", "6c", 0, 0, 0.333], ["Ni", "18h", 0.1661, 0.8339, 0.2505]], "relaxed_in": "r²SCAN", "starting_structure": "a calculated one from the Open Quantum Materials Database"}, "values": {"plasma_frequency_eV": 2.5, "rms_fermi_velocity_1e5_m_per_s": 2.08, "resistivity_times_mean_free_path_1e-16_ohm_m2": 19.2, "lowest_plasma_frequency_eV": 2.5, "highest_plasma_frequency_eV": 2.5, "resistivity_times_mean_free_path_along_best_axis_1e-16_ohm_m2": 19.1, "resistivity_times_mean_free_path_along_worst_axis_1e-16_ohm_m2": 19.7, "spin_polarisation_of_current_percent": 18}, "ground_state": {"method": "r²SCAN", "program": "dft", "energy_above_hull_meV_per_atom": 5, "magnetic_order": "ferromagnetic"}, "notes_on_the_results": {"notes": ["The plasma frequency is 2.50 eV in the ab plane and 2.50 along c, with a root mean square of 2.50.", "The resistivity times λ is 19.1 × 10⁻¹⁶ Ω m² in the ab plane and 19.7 along c, with a harmonic mean of 19.2.", "The mean plasma frequency is 1.92 eV for the majority spin and 1.60 eV for the minority spin, which add in squares. In these sums the two spins have 0.26 and 0.54 states per eV and atom, with root-mean-square velocities of 2.80 and 1.62 × 10⁵ m/s. With one relaxation time, the current's spin polarisation is 18%, in favour of the majority spin.", "The remaining notes are on the crystal's structure and ground state.", "DFT often gives a metal weak moments that the real one lacks, so this one's may not be real."]}, "run_times": {"this_property": ["r²SCAN single point with band energies, 5 runs (12 atoms, 500 k-points, spin-polarised): from 21 s (bands at 58 k-points) to 44 s (bands at 320 k-points) on 16 vCPUs (AMD EPYC), summing to 2.6 min.", "BoltzTraP2, band interpolation and Boltzmann transport, 3 runs (12 atoms, 19 bands): from 7 s (58 irreducible k-points) to 10 s (396 irreducible k-points) on 4 vCPUs (AMD EPYC), summing to 25 s.", "Together these used 43 vCPU-minutes."]}}